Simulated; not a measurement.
{"material": "amorphous SiO₂/largely crystalline HfO₂ with an oxide layer of 50% La and 50% Ta", "family": "dipole layers between amorphous silica and largely crystalline hafnia", "design": {"dopant": "La", "codopant": "Ta", "share": 50}, "added_cations_1e14_per_cm2": {"La": 3.63, "Ta": 3.63}, "method": "Learned potentials made this structure. NEP89 quenched the two films, and PET-MAD relaxed them, and then, with every mass set to 25 u, melted the middle of the stack at 5000 K, held it at 3200 K for 4.5 ps, cooled it to 1400 K in 9 ps and then to 100 K, and relaxed it. r²SCAN at 500 eV (PAW, Γ point, dipole correction) then relaxed it for up to 12 steps, towards 0.12 eV/Å. Atoms tagged 0 stayed where the potentials put them, and those tagged 2 moved as one body. The undoped stacks' and crystalline oxides' values were calculated beforehand in the DFT code, with the same PAW files. A threshold shift is the vacuum step of a blank, which is the same stack with a layer of HfO₂, less this stack's.", "check_against_measurements": "This method missed its check: for six elements, differences between mean shifts were 0.32 V off, where 0.25 was allowed and predicting no change gives 0.44. That supports a large change's direction, and not its size. The other quantities are unchecked.", "limits": "There is no silicon channel, gate metal or fixed charge, and the layer was put at the interface by hand. The potentials have no explicit long-range electrostatics. PET-MAD's energies favour large dipoles more than r²SCAN's do, so it probably exaggerates differences between layers. The slab's free faces can set its gap. The melt's height is fixed by an assumed volume for each oxide, which the added thickness mostly repeats.", "note": "This is one small glass. Its step scatters from glass to glass by 0.6 to 1.2 V, depending on the layer, so only the mean of many is a prediction. A state's shares are as the DFT code divides it among the atoms, and another division would give other shares.", "zero_of_the_shifts": "The blank only adds HfO₂ to HfO₂, which should shift nothing, yet its vacuum step lies 0.26 ± 0.05 V from that of the stack with no layer, for an unknown cause. So the zero of these shifts is unsure by about that much, and those from the blank were mostly more negative than the measured ones.", "threshold_shift_of_all_cells_V": {"mean": -0.384, "standard_error": 0.066, "cells": 128, "mean_from_the_stack_with_no_layer": -0.119}, "r2SCAN": {"vacuum_step_hafnia_less_silica_eV": -1.984, "slab_gap_eV": 3.254, "highest_filled_state_shares": {"Si": 0.04, "O": 0.95, "Hf": 0.0, "Ta": 0.0, "La": 0.01}, "lowest_empty_state_shares": {"Si": 0.0, "O": 0.48, "Hf": 0.51, "Ta": 0.0, "La": 0.0}, "threshold_shift_V": 0.824, "largest_force_left_eV_per_angstrom": 0.105, "dopants": {"La": {"effective_coordination_number": 5.64, "oxygen_bond_angstrom": 2.452, "share_of_its_oxygens_on_Si": 0.42, "share_of_its_oxygens_on_Hf": 0.58}, "Ta": {"effective_coordination_number": 5.43, "oxygen_bond_angstrom": 1.964, "share_of_its_oxygens_on_Si": 0.16, "share_of_its_oxygens_on_Hf": 0.58}}, "Si_O_Si_bridges": 41, "oxygens_on_one_Si": 14, "O_O_bonds": 0}, "structure_from_the_learned_potentials": {"cell_angstrom": [10.5, 10.5, 30.0], "elements": "Si Si O O Si O Si O Si Si O O O O O O Si O O Si O O Si O O O O O Si O O O O Si O O Si Si O O Si O Si Si O O Si Si O O O O O O Si O O O O O O O Si O O Si O Si Si O O Si O O O O O O Hf O Hf O O O Hf O O O O O O O Hf O O Hf O O O Hf O Hf Hf Hf Hf O Hf O Hf Hf O Hf O O O O O Hf O O Hf Hf O O Hf Hf O O O O O O O O O Hf Hf O O O Hf O Hf Hf Ta Ta O O La O O O O La O O O La Ta O La O O O O Ta O O", "tags": "010100001110000111011110010011111110011000011100010101100011100111101110222111122111211111221222111121221221211221212112212121111211122211211112111111111111111111111111", "positions_angstrom": [[4.026, 0.804, 6.157], [8.799, 4.266, 10.354], [7.85, 9.579, 5.311], [8.052, 5.595, 9.87], [6.425, 9.243, 6.068], [7.815, 1.216, 8.525], [9.622, 6.257, 5.986], [5.628, 2.714, 8.804], [3.395, 8.536, 12.356], [3.19, 3.83, 11.738], [0.566, 6.242, 11.739], [0.784, 2.546, 5.466], [5.471, 4.987, 5.517], [0.204, 5.222, 5.286], [9.85, 6.064, 7.605], [3.867, 5.224, 12.295], [6.821, 1.947, 9.57], [1.342, 10.402, 9.679], [6.724, 6.075, 7.578], [6.816, 6.46, 9.247], [10.18, 4.259, 9.496], [3.602, 4.007, 10.197], [0.291, 4.796, 12.398], [9.876, 7.841, 5.639], [8.093, 5.905, 5.476], [3.693, 10.137, 12.123], [2.8, 4.302, 5.405], [1.184, 4.244, 7.479], [5.111, 6.133, 11.749], [6.247, 0.793, 10.514], [1.549, 6.168, 9.296], [2.76, 2.133, 8.904], [9.982, 8.102, 13.964], [4.027, 3.238, 8.85], [5.544, 5.91, 10.204], [3.598, 0.368, 7.69], [8.024, 10.09, 8.434], [1.217, 7.122, 10.571], [4.836, 7.765, 11.966], [4.524, 2.376, 6.001], [1.084, 0.961, 5.769], [5.212, 10.276, 5.684], [9.383, 9.387, 5.881], [6.412, 5.664, 14.465], [9.373, 4.201, 11.882], [1.604, 3.877, 12.136], [1.238, 4.073, 5.867], [2.177, 0.593, 8.479], [4.113, 4.438, 7.658], [3.696, 10.382, 17.078], [6.049, 7.687, 5.67], [2.446, 7.974, 11.154], [2.629, 0.649, 5.288], [7.016, 7.979, 9.738], [5.132, 0.652, 16.99], [6.734, 9.429, 7.671], [9.28, 9.691, 7.486], [1.032, 0.646, 7.357], [7.779, 3.031, 10.298], [0.311, 1.355, 13.954], [0.11, 8.127, 9.983], [10.432, 10.447, 5.188], [4.257, 4.004, 6.1], [5.656, 0.801, 13.289], [1.131, 6.386, 15.836], [10.473, 9.694, 10.303], [5.23, 6.201, 15.486], [0.467, 5.274, 8.499], [4.091, 0.998, 13.012], [6.274, 5.835, 12.852], [8.876, 9.98, 9.928], [6.55, 6.152, 5.984], [5.546, 9.797, 24.0], [8.012, 8.378, 22.658], [2.997, 9.92, 24.114], [9.228, 0.026, 15.627], [1.613, 3.408, 20.426], [0.323, 1.179, 22.16], [4.844, 4.211, 16.408], [0.02, 9.948, 24.157], [9.848, 1.374, 23.804], [2.81, 3.443, 17.871], [9.505, 7.328, 19.582], [8.526, 4.733, 19.088], [9.615, 4.711, 23.671], [0.618, 4.659, 18.363], [3.207, 1.047, 14.372], [1.084, 9.782, 15.28], [4.535, 6.016, 19.943], [0.094, 5.034, 21.946], [3.108, 6.578, 24.041], [8.036, 4.526, 22.487], [1.324, 2.33, 18.7], [0.612, 3.037, 23.95], [8.481, 6.403, 24.132], [6.768, 9.982, 22.431], [7.796, 6.485, 14.755], [6.848, 2.53, 20.14], [5.564, 4.794, 22.088], [1.596, 1.248, 15.424], [5.576, 1.322, 22.195], [5.105, 8.0, 19.878], [4.251, 8.26, 23.552], [1.941, 3.033, 22.425], [9.676, 9.151, 20.293], [2.764, 8.287, 22.138], [1.653, 9.984, 22.507], [1.316, 8.631, 17.657], [4.303, 1.074, 23.805], [7.914, 1.228, 19.017], [1.638, 6.275, 20.302], [9.673, 8.053, 23.709], [0.421, 6.463, 24.013], [4.308, 9.939, 20.273], [2.842, 4.825, 22.197], [7.928, 2.202, 17.201], [5.829, 1.764, 24.812], [2.973, 4.907, 19.478], [1.092, 9.828, 20.329], [8.699, 2.983, 24.513], [6.977, 6.352, 22.614], [10.248, 5.521, 19.986], [8.087, 0.893, 23.083], [0.618, 2.991, 16.495], [4.371, 4.961, 23.706], [6.181, 4.563, 20.054], [6.378, 4.092, 14.969], [0.119, 9.961, 11.894], [5.548, 8.295, 21.916], [3.528, 3.038, 23.875], [1.138, 0.653, 17.493], [0.165, 8.227, 22.042], [5.818, 0.847, 18.521], [5.6, 6.79, 23.988], [2.781, 1.169, 22.283], [1.735, 6.488, 22.443], [4.79, 1.46, 20.19], [2.906, 1.297, 19.392], [6.06, 4.316, 24.492], [4.37, 3.449, 20.098], [9.257, 3.621, 17.533], [5.032, 2.2, 16.436], [2.602, 9.814, 18.832], [6.889, 2.831, 23.573], [1.76, 4.706, 16.498], [10.045, 10.087, 13.719], [3.012, 8.17, 13.844], [5.964, 4.748, 17.998], [6.73, 9.494, 11.588], [6.486, 8.372, 18.608], [10.453, 5.095, 13.956], [6.99, 6.399, 20.565], [9.419, 7.861, 16.566], [3.177, 7.925, 16.095], [6.194, 10.384, 16.087], [8.281, 10.366, 13.224], [9.288, 10.031, 18.47], [7.216, 1.445, 14.851], [10.299, 9.522, 16.889], [9.754, 2.226, 19.072], [7.604, 6.749, 17.755], [3.784, 2.417, 12.25], [7.958, 10.27, 20.619], [3.17, 5.71, 17.416], [2.982, 4.06, 15.296], [9.739, 6.544, 15.004], [9.183, 5.212, 16.408], [3.631, 8.135, 18.564]]}, "structure_after_r2SCAN": {"cell_angstrom": [10.5, 10.5, 30.0], "elements": "Si Si O O Si O Si O Si Si O O O O O O Si O O Si O O Si O O O O O Si O O O O Si O O Si Si O O Si O Si Si O O Si Si O O O O O O Si O O O O O O O Si O O Si O Si Si O O Si O O O O O O Hf O Hf O O O Hf O O O O O O O Hf O O Hf O O O Hf O Hf Hf Hf Hf O Hf O Hf Hf O Hf O O O O O Hf O O Hf Hf O O Hf Hf O O O O O O O O O Hf Hf O O O Hf O Hf Hf Ta Ta O O La O O O O La O O O La Ta O La O O O O Ta O O", "tags": "010100001110000111011110010011111110011000011100010101100011100111101110222111122111211111221222111121221221211221212112212121111211122211211112111111111111111111111111", "positions_angstrom": [[4.026, 0.804, 6.157], [8.815, 4.261, 10.343], [7.85, 9.579, 5.311], [8.085, 5.599, 9.861], [6.425, 9.243, 6.068], [7.815, 1.216, 8.525], [9.622, 6.257, 5.986], [5.628, 2.714, 8.804], [3.481, 8.472, 12.318], [3.247, 3.781, 11.724], [0.662, 6.215, 11.747], [0.784, 2.546, 5.466], [5.471, 4.987, 5.517], [0.204, 5.222, 5.286], [9.85, 6.064, 7.605], [3.962, 5.142, 12.318], [6.825, 1.948, 9.568], [1.357, 10.374, 9.669], [6.724, 6.075, 7.578], [6.835, 6.442, 9.236], [10.192, 4.244, 9.486], [3.614, 4.01, 10.184], [0.362, 4.759, 12.366], [9.876, 7.841, 5.639], [8.093, 5.905, 5.476], [3.817, 10.065, 12.077], [2.8, 4.302, 5.405], [1.184, 4.244, 7.479], [5.197, 6.052, 11.751], [6.262, 0.783, 10.505], [1.565, 6.163, 9.278], [2.757, 2.136, 8.9], [10.102, 8.031, 13.97], [4.029, 3.236, 8.838], [5.586, 5.851, 10.197], [3.598, 0.368, 7.69], [8.024, 10.09, 8.434], [1.268, 7.106, 10.563], [4.916, 7.678, 11.988], [4.524, 2.376, 6.001], [1.084, 0.961, 5.769], [5.212, 10.276, 5.684], [9.383, 9.387, 5.881], [6.554, 5.577, 14.43], [9.424, 4.212, 11.86], [1.661, 3.822, 12.113], [1.238, 4.073, 5.867], [2.177, 0.593, 8.479], [4.113, 4.438, 7.658], [3.779, 10.365, 17.041], [6.049, 7.687, 5.67], [2.529, 7.936, 11.113], [2.629, 0.649, 5.288], [7.012, 7.963, 9.74], [5.238, 0.589, 16.948], [6.734, 9.429, 7.671], [9.28, 9.691, 7.486], [1.032, 0.646, 7.357], [7.784, 3.03, 10.311], [0.402, 1.276, 14.005], [0.129, 8.104, 10.027], [10.432, 10.447, 5.188], [4.257, 4.004, 6.1], [5.74, 0.788, 13.26], [1.277, 6.281, 15.809], [10.492, 9.678, 10.297], [5.358, 6.109, 15.437], [0.467, 5.274, 8.499], [4.175, 0.942, 12.954], [6.392, 5.74, 12.82], [8.9, 9.972, 9.924], [6.55, 6.152, 5.984], [5.712, 9.717, 23.976], [8.178, 8.298, 22.633], [3.162, 9.84, 24.089], [9.33, -0.115, 15.64], [1.742, 3.338, 20.413], [0.486, 1.108, 22.138], [4.99, 4.142, 16.374], [0.185, 9.868, 24.132], [10.014, 1.294, 23.779], [2.935, 3.331, 17.855], [9.674, 7.221, 19.595], [8.684, 4.637, 19.072], [9.781, 4.631, 23.646], [0.77, 4.57, 18.339], [3.291, 0.96, 14.313], [1.204, 9.703, 15.29], [4.687, 5.936, 19.905], [0.259, 4.954, 21.93], [3.273, 6.498, 24.017], [8.202, 4.446, 22.462], [1.46, 2.23, 18.708], [0.777, 2.957, 23.926], [8.647, 6.323, 24.107], [6.933, 9.902, 22.406], [7.932, 6.4, 14.736], [6.993, 2.431, 20.116], [5.723, 4.711, 22.064], [1.729, 1.153, 15.427], [5.742, 1.242, 22.17], [5.25, 7.921, 19.846], [4.417, 8.18, 23.528], [2.107, 2.953, 22.4], [9.812, 9.052, 20.279], [2.93, 8.207, 22.113], [1.818, 9.904, 22.483], [1.476, 8.532, 17.64], [4.469, 0.994, 23.78], [8.05, 1.13, 18.983], [1.803, 6.18, 20.282], [9.839, 7.973, 23.684], [0.587, 6.383, 23.988], [4.454, 9.852, 20.257], [3.007, 4.745, 22.172], [8.069, 2.109, 17.176], [5.994, 1.684, 24.788], [3.13, 4.82, 19.442], [1.233, 9.738, 20.32], [8.864, 2.903, 24.488], [7.143, 6.272, 22.59], [10.414, 5.405, 19.963], [8.252, 0.813, 23.058], [0.751, 2.894, 16.488], [4.536, 4.881, 23.682], [6.331, 4.462, 20.025], [6.53, 4.008, 14.941], [0.188, 9.938, 11.89], [5.703, 8.211, 21.893], [3.693, 2.958, 23.851], [1.241, 0.554, 17.513], [0.326, 8.134, 22.024], [5.926, 0.776, 18.477], [5.765, 6.71, 23.964], [2.947, 1.089, 22.259], [1.9, 6.408, 22.419], [4.924, 1.368, 20.164], [3.032, 1.202, 19.395], [6.225, 4.236, 24.468], [4.509, 3.359, 20.076], [9.402, 3.518, 17.505], [5.174, 2.133, 16.386], [2.736, 9.723, 18.8], [7.054, 2.751, 23.548], [1.9, 4.594, 16.471], [10.135, 10.015, 13.709], [3.07, 8.138, 13.806], [6.107, 4.657, 17.974], [6.758, 9.474, 11.571], [6.657, 8.293, 18.616], [10.562, 5.015, 13.942], [7.152, 6.294, 20.536], [9.591, 7.743, 16.578], [3.288, 7.827, 16.041], [6.274, 10.295, 16.038], [8.374, 10.309, 13.221], [9.434, 9.93, 18.478], [7.314, 1.375, 14.828], [10.44, 9.43, 16.885], [9.874, 2.128, 19.057], [7.79, 6.649, 17.778], [3.839, 2.347, 12.189], [8.084, 10.18, 20.603], [3.326, 5.591, 17.383], [3.128, 3.948, 15.276], [9.877, 6.465, 14.994], [9.317, 5.107, 16.386], [3.818, 8.079, 18.492]]}, "run_times": ["melt and quench of 2 cells with the learned potential PET-MAD, 64 runs (168 atoms): 2,310 to 6,753 s each on 4 vCPUs (AMD EPYC, Intel Xeon).", "r²SCAN relaxation, 128 runs (168 atoms): 128 to 709 s each on 16 vCPUs (AMD EPYC, Intel Xeon).", "HSE06 single point, 4 runs (168 atoms): 451 to 754 s each on 16 vCPUs (AMD EPYC)."]}